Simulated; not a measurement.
{"formula": "K3Tb2TmSe6", "space_group": "C2/m", "property": "effective masses", "method": {"name": "r²SCAN+rVV10 without spin–orbit coupling or phonons, as the bare bands' conductivity masses, averaged over each edge's carriers at 300 K", "program": "Our DFT code and BoltzTraP2 26.3.1", "known_error": "We have no test with 4f electrons in the core, and in our tests against HSE06 with spin–orbit coupling, r²SCAN's mean masses were 8% off for the electrons of 12 semiconductors and 13% off for the holes of nine, which were mostly too light."}, "notes": ["A carrier's mass is the harmonic mean over directions.", "The distance to the next band is the least at one k-point, among the states within 0.1 eV of the edge.", "Real 4f levels, which are left out, can lie within the gap, and then take the place of a band edge.", "Spin–orbit coupling splits a degenerate valence top, and can make the holes' density-of-states mass lighter.", "Coordinates of k are in the reciprocal axes of the conventional cell.", "The remaining notes are on the crystal's structure and ground state.", "Tb and Tm are calculated as trivalent, with their 4f electrons held in the core, so those moments and levels are left out. Their PAW files are pslibrary's, regenerated with an added f projector that was set by agreement with VASP.", "Tm's empty 4f level may really lie below the conduction band, and narrow the gap.", "The gap in r²SCAN+rVV10 is usually too narrow, unless a real 4f level lies inside it."], "values": {"electron_mass_mₑ": 0.52, "electron_masses_by_direction_mₑ": {"along a": 0.45, "along b": 0.45, "normal to the ab plane": 0.71}, "electron_density_of_states_mass_mₑ": 1.4, "effective_density_of_conduction_states_at_300_K_per_cm3": 4e+19, "conduction_bottom_at": "zone-boundary point k = (0, 1, 0)", "distance_to_the_next_conduction_band_eV": 0.39, "hole_mass_mₑ": 0.69, "hole_masses_by_direction_mₑ": {"along a": 0.49, "along b": 0.5, "normal to the ab plane": 3.0}, "hole_density_of_states_mass_mₑ": 1.3, "effective_density_of_valence_states_at_300_K_per_cm3": 3.9e+19, "valence_top_at": "Γ", "distance_to_the_next_valence_band_eV": 0.0}, "structure": {"cell": {"a": 7.208, "b": 12.484, "c": 7.925, "beta": 107.65}, "sites": [["K", "2a", 0, 0, 0], ["K", "4g", 0, 0.3323, 0], ["Tb", "4h", 0, 0.1665, 0.5], ["Tm", "2d", 0, 0.5, 0.5], ["Se", "4i", 0.2402, 0, 0.7075], ["Se", "8j", 0.2335, 0.3355, 0.7071]], "relaxed_in": "r²SCAN+rVV10", "starting_structure": "a calculated one from the Alexandria database"}, "ground_state": {"method": "r²SCAN+rVV10", "program": "our DFT code", "energy_above_hull_meV_per_atom": 1, "magnetic_order_without_4f_moments": "none"}, "notes_on_the_results": {"notes": ["Two bands meet at the valence top, to within 5 meV."]}, "run_times": {"this_property": ["Our DFT code, r²SCAN+rVV10 single point with band energies, 6 runs (12 atoms, 30 k-points): from 16 s (bands at 53 k-points) to 67 s (bands at 320 k-points) on 16 vCPUs (Intel Xeon), summing to 3.9 min.", "BoltzTraP2, band interpolation and Boltzmann transport (12 atoms, 6 bands, 776 irreducible k-points): 31 s on 4 vCPUs (AMD EPYC).", "Together these used 65 vCPU-minutes."]}}